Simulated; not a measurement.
{"material": "amorphous As₃₉S₆₁", "family": "infrared chalcogenide glasses", "design": {"base": "S", "second": "As", "second_percent": 39, "third": null, "third_percent": 0, "fourth": null, "fourth_percent": 0}, "nominal_atomic_percent": {"As": 39.0, "S": 61.0}, "method": "One cell of this glass, which learned potentials quenched from the melt and DFT then relaxed. One cell's values scatter about the glass's. The melts were cooled under a load, which was chosen to bring six trial glasses near their measured densities. So fast a quench leaves more disorder than a real glass has, and the composition may really crystallise or unmix. VASP then calculated the cells in r²SCAN+rVV10 at one k-point, without spin. A cell counts as relaxed if no force is over 0.15 eV/Å. A learned potential proposes how the ions follow a strain or a field, and directions in which it slides are pinned. That can leave one cell's modulus a fifth too high. The moduli are Voigt's averages, an upper bound. Neighbours are counted within 0.4 Å of the sum of their covalent radii but not across four-membered rings, and their means are over the atoms. The mean bond length averages each kind of bond's median. The formation energy is from the elements' crystals and molecules, whose runs had their own cutoff and k-meshes, with no correction. The electrons' responses are plain r²SCAN's. The spectrum is of independent electrons on a finer mesh, with the empty bands raised by HSE06's shift. Tauc's line is fitted where α is 100,000 to 400,000 per cm. The index is at 1550 nm, from that spectrum alone. The index leaves out the defects' absorption, below the Tauc gap or under 0.25 eV in r²SCAN. A nearly gapless cell's index can be a fifth from the others'.", "check_against_measurements": {"summary": "Against measurements on chalcogenide films and glasses, this method's mean error, and its root-mean-square error in a change, were: density 3% low and 4% (32 cases, and 1 with no value); Young's modulus 14% low and 20% (32 cases); index 7% high and 11% (18 cases); dielectric constant κ 4% high and 24% (8 cases, and 2 with no value); Tauc gap 22% low and 29% (27 cases). Over amorphous materials of all sorts, they were 1% high and 2% for 50 bond lengths, and 1% high and 13% for 53 coordination numbers. Between like materials the Tauc gap did no better than predicting no change. There were too few cases to judge dielectric constant κ. No formation energy or thermal conductivity was compared.", "properties": {"density": {"bar": "met", "least_change_taken_as_resolved": "10%"}, "Young's modulus": {"bar": "missed, with an error in a change of 20%, against a bar of 13% and 44% for predicting no change", "least_change_taken_as_resolved": "22%"}, "refractive index": {"bar": "missed, with an error in a change of 11%, against a bar of 3.5% and 22% for predicting no change", "least_change_taken_as_resolved": "13%"}, "mean bond length": {"bar": "missed, with an error in a change of 2.7% among films, against a bar of 2% and 22% for predicting no change", "least_change_taken_as_resolved": "4%"}, "mean coordination number": {"bar": "missed, with an error in a change of 13% (15% among films), against a bar of 10% and 69% for predicting no change", "least_change_taken_as_resolved": "17%"}}, "failed": {"Tauc gap, between like materials": "an error in a change of 29%, against a bar of 9% and 24% for predicting no change"}}, "atoms_in_the_cell": {"As": 40, "S": 62}, "density_g_per_cm3": 3.04, "youngs_modulus_gpa": 16.462, "mean_coordination": 2.392, "mean_bond_length_angstrom": 2.279, "formation_energy_ev_per_atom": -0.068, "refractive_index": 2.42, "tauc_gap_ev": 2.211, "bulk_modulus_gpa": 13.613, "shear_modulus_gpa": 6.339, "hse06_gap_between_levels_at_gamma_ev": 2.202, "failures": ["It gave no response to a field. The electrons didn't reach self-consistency."], "structure_from_the_learned_potential": {"cubic_cell_side_angstrom": 13.919, "positions_angstrom": {"As": [[6.765, 11.042, 10.931], [7.96, 2.206, 5.839], [12.52, 5.077, 13.196], [10.263, 11.939, 4.75], [0.797, 3.301, 11.854], [3.168, 0.632, 5.231], [8.599, 5.288, 11.26], [0.849, 1.715, 13.827], [6.971, 13.615, 2.117], [4.248, 5.835, 8.296], [4.028, 13.207, 11.715], [5.353, 4.462, 5.202], [8.689, 2.077, 11.606], [8.884, 2.402, 2.298], [3.783, 0.027, 0.245], [10.981, 12.763, 8.692], [8.075, 10.33, 3.16], [11.372, 12.285, 13.77], [11.505, 3.951, 6.784], [3.457, 5.108, 2.361], [12.868, 6.952, 8.088], [4.597, 10.797, 13.562], [10.293, 11.047, 11.869], [9.191, 5.045, 4.338], [12.055, 8.489, 13.072], [4.053, 8.764, 6.488], [13.775, 13.452, 4.278], [5.068, 4.729, 11.694], [1.005, 7.664, 4.892], [6.926, 9.736, 7.808], [12.714, 10.263, 6.254], [0.939, 4.161, 8.391], [12.559, 2.447, 2.858], [3.028, 11.421, 4.587], [0.42, 7.585, 1.715], [6.794, 1.289, 8.714], [12.886, 0.521, 11.233], [6.034, 6.46, 0.52], [5.138, 8.343, 2.002], [3.486, 1.831, 9.535]], "S": [[11.826, 8.708, 9.097], [0.859, 5.349, 12.82], [5.005, 3.858, 7.403], [6.566, 6.007, 10.561], [3.337, 5.161, 10.264], [11.391, 4.9, 4.731], [12.922, 12.87, 7.426], [4.786, 0.328, 8.35], [7.314, 7.644, 5.266], [12.735, 7.856, 5.894], [7.716, 13.148, 8.161], [3.302, 3.99, 4.313], [1.979, 9.55, 6.458], [8.017, 9.534, 9.793], [13.449, 11.713, 13.049], [9.472, 13.704, 7.246], [6.613, 1.314, 10.969], [12.863, 0.58, 6.159], [0.524, 9.227, 3.342], [0.283, 5.978, 3.21], [13.217, 10.057, 8.485], [7.238, 7.502, 7.316], [12.082, 7.537, 1.217], [7.17, 11.466, 1.416], [4.756, 9.637, 8.501], [1.382, 1.094, 3.833], [3.824, 7.169, 3.367], [9.931, 9.26, 13.281], [8.392, 12.197, 12.054], [4.313, 13.213, 3.815], [12.444, 0.182, 2.572], [4.252, 6.331, 13.088], [11.515, 0.477, 13.036], [8.005, 11.904, 4.8], [10.485, 10.321, 6.4], [13.37, 12.204, 11.063], [9.563, 1.642, 4.355], [2.992, 11.202, 12.007], [5.969, 0.563, 0.25], [0.201, 3.258, 1.402], [6.054, 9.472, 12.417], [2.402, 12.727, 6.35], [3.076, 2.183, 0.024], [2.195, 5.791, 7.354], [4.956, 10.354, 5.112], [13.747, 4.16, 6.403], [10.994, 5.761, 8.112], [5.678, 4.74, 1.918], [3.457, 9.186, 0.722], [11.279, 0.858, 9.643], [8.967, 0.38, 1.271], [6.14, 2.426, 4.529], [8.077, 3.851, 12.952], [9.253, 7.301, 4.74], [8.388, 4.391, 6.353], [1.818, 2.085, 7.999], [11.65, 6.633, 11.813], [9.116, 3.524, 9.9], [10.854, 3.141, 1.504], [10.316, 10.655, 2.879], [12.48, 3.516, 11.491], [2.292, 0.264, 10.678]]}}, "structure_relaxed_by_dft": {"cubic_cell_side_angstrom": 13.963, "positions_angstrom": {"As": [[6.815, 11.053, 10.946], [7.952, 2.208, 5.826], [12.571, 5.138, 13.358], [10.321, 11.977, 4.825], [0.718, 3.318, 11.886], [3.24, 0.671, 5.234], [8.611, 5.34, 11.131], [0.887, 1.734, 13.872], [6.988, 13.717, 2.146], [4.288, 5.768, 8.328], [4.0, 13.245, 11.779], [5.338, 4.476, 5.234], [8.717, 2.152, 11.653], [8.945, 2.381, 2.311], [3.771, 0.063, 0.26], [11.06, 12.844, 8.709], [8.112, 10.413, 3.206], [11.464, 12.263, 13.751], [11.545, 3.957, 6.827], [3.53, 5.185, 2.356], [12.867, 6.946, 8.142], [4.587, 10.794, 13.549], [10.318, 11.015, 11.885], [9.229, 5.085, 4.399], [12.011, 8.503, 13.2], [3.999, 8.805, 6.516], [13.839, 13.523, 4.344], [5.121, 4.72, 11.679], [1.029, 7.68, 4.856], [6.887, 9.722, 7.811], [12.73, 10.184, 6.268], [0.988, 4.151, 8.407], [12.621, 2.41, 2.872], [3.033, 11.487, 4.665], [0.34, 7.66, 1.698], [6.861, 1.267, 8.793], [12.856, 0.602, 11.281], [6.086, 6.45, 0.491], [5.167, 8.391, 1.955], [3.524, 1.8, 9.513]], "S": [[11.84, 8.719, 9.135], [0.864, 5.359, 12.868], [4.999, 3.769, 7.398], [6.528, 6.03, 10.488], [3.344, 5.104, 10.271], [11.447, 4.857, 4.748], [12.99, 12.964, 7.453], [4.847, 0.296, 8.374], [7.379, 7.71, 5.231], [12.775, 7.859, 5.908], [7.799, 13.165, 8.238], [3.321, 3.996, 4.261], [1.959, 9.673, 6.44], [8.025, 9.536, 9.791], [13.537, 11.768, 12.963], [9.516, 13.725, 7.261], [6.656, 1.289, 11.038], [12.899, 0.633, 6.199], [0.559, 9.266, 3.35], [0.374, 6.031, 3.191], [13.245, 10.035, 8.509], [7.144, 7.488, 7.259], [12.039, 7.605, 1.322], [7.098, 11.535, 1.527], [4.738, 9.628, 8.549], [1.403, 1.099, 3.845], [3.934, 7.23, 3.399], [9.898, 9.29, 13.355], [8.441, 12.191, 12.098], [4.393, 13.263, 3.869], [12.518, 0.162, 2.582], [4.291, 6.299, 13.11], [11.541, 0.45, 13.109], [8.065, 11.983, 4.866], [10.504, 10.296, 6.45], [13.352, 12.313, 11.013], [9.584, 1.614, 4.377], [2.946, 11.239, 12.054], [5.99, 0.516, 0.237], [0.234, 3.251, 1.434], [6.051, 9.471, 12.393], [2.425, 12.848, 6.396], [3.11, 2.22, 13.933], [2.243, 5.766, 7.347], [4.968, 10.413, 5.181], [13.778, 4.309, 6.456], [10.992, 5.763, 8.154], [5.735, 4.768, 1.939], [3.466, 9.169, 0.668], [11.296, 0.923, 9.649], [8.995, 0.372, 1.257], [6.18, 2.506, 4.459], [8.107, 4.002, 12.9], [9.346, 7.317, 4.864], [8.444, 4.376, 6.4], [1.83, 2.062, 7.984], [11.636, 6.627, 11.954], [9.126, 3.494, 9.871], [10.91, 3.128, 1.52], [10.343, 10.769, 2.899], [12.405, 3.491, 11.746], [2.304, 0.279, 10.709]]}}, "run_times": ["melt and quench on a learned NEP in LAMMPS, and an anneal on PET-MAD-S 1.6, 6 runs (98 to 102 atoms): 728 to 1,311 s each on 4 vCPUs (AMD EPYC, Intel Xeon).", "r²SCAN+rVV10 relaxation in VASP, 6 runs (98 to 102 atoms): 287 to 1,312 s each on 16 vCPUs (AMD EPYC, Intel Xeon).", "r²SCAN response to a field in VASP, 3 runs (98 to 102 atoms): 884 to 2,146 s each on 16 vCPUs (AMD EPYC, Intel Xeon).", "r²SCAN+rVV10 force constants in VASP, 3 runs (98 to 102 atoms): 436 to 635 s each on 16 vCPUs (AMD EPYC, Intel Xeon).", "r²SCAN+rVV10 elastic constants in VASP, 6 runs (98 to 102 atoms): 823 to 1,125 s each on 16 vCPUs (AMD EPYC).", "HSE06 levels in VASP, 4 runs (98 to 102 atoms): 123 to 200 s each on 16 vCPUs (AMD EPYC, Intel Xeon).", "r²SCAN optical spectrum in VASP, 4 runs (98 to 102 atoms): 434 to 855 s each on 16 vCPUs (AMD EPYC, Intel Xeon).", "r²SCAN response to a field in VASP, with no result: 6,294 s on 16 vCPUs (AMD EPYC)."]}